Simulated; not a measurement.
{"formula": "Mg8B5N10I", "space_group": "Imma", "property": "band gap", "method": {"name": "HSE06, without phonons or spin–orbit coupling, but for the values that name the coupling", "program": "dft", "known_error": "In our tests on 150 semiconductors to which it gave 1 to 4 eV, HSE06 missed the measured gap by 0.3 eV on average, and was up to about 1 eV too narrow in ionic ones."}, "notes": ["The change that spin–orbit coupling makes to the gap is from HSE06 made self-consistent with it.", "Coordinates of k are in the reciprocal axes of the conventional cell."], "structure": {"cell": {"a": 9.347, "b": 13.526, "c": 11.18}, "sites": [["Mg", "8f", 0.2487, 0, 0], ["Mg", "8g", 0.25, 0.0657, 0.25], ["Mg", "8g", 0.25, 0.6452, 0.25], ["Mg", "8i", 0.2039, 0.25, 0.0252], ["B", "4e", 0, 0.25, 0.8463], ["B", "8h", 0, 0.0443, 0.6481], ["B", "8h", 0, 0.1138, 0.0994], ["N", "8i", 0.1425, 0.25, 0.8492], ["N", "16j", 0.1424, 0.0432, 0.65], ["N", "16j", 0.1431, 0.1152, 0.0972], ["I", "4e", 0, 0.25, 0.4031]], "relaxed_in": "r²SCAN", "starting_structure": "a measured one from the Crystallography Open Database"}, "values": {"band_gap_eV": 3.93, "gap_type": "indirect, but nearly direct", "valence_top_at": "zone-boundary point k = (0, 1, 0)", "conduction_bottom_at": "Γ", "least_direct_gap_eV": 3.96, "least_direct_gap_at": "Γ", "band_gap_with_spin_orbit_eV": 3.93, "least_direct_gap_with_spin_orbit_eV": 3.96}, "ground_state": {"method": "r²SCAN", "program": "dft", "energy_above_hull_meV_per_atom": 13, "band_gap_eV": 3.18, "band_gap_with_spin_orbit_eV": 3.18, "magnetic_order": "none"}, "run_times": {"this_property": ["HSE06 single point with band energies (48 atoms, 2×2×2 k-mesh, bands at 1 k-point): 24 s on 16 vCPUs (AMD EPYC).", "HSE06 single point (48 atoms, 2×2×2 k-mesh): 20 s on 16 vCPUs (AMD EPYC).", "HSE06+SOC single point (48 atoms, 2×2×2 k-mesh): 81 s on 32 vCPUs (AMD EPYC).", "Together these used 55 vCPU-minutes."]}}